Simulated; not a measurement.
{"formula": "BaSm2PdO5", "space_group": "P4/mbm", "property": "elastic stiffness", "method": {"name": "r²SCAN, from the stresses under strains of about 1% with the atoms relaxed, at 0 K", "program": "our DFT code", "known_error": "In our tests of r²SCAN on semiconductors and insulators without moments, the bulk modulus was typically 6% from the measured one (167 crystals), and the shear modulus 4%, mostly too high (57)."}, "notes": ["The constants are the independent ones, in Voigt's notation, with x along a and y in the plane of a and b.", "The first three moduli are a polycrystal's, as Hill's means of Reuss's and Voigt's bounds, and they give the sound speeds and the Debye temperature. The hydrostatic bulk modulus is a single crystal's, in the limit of zero pressure. The minimum conductivity is Cahill's estimate of what vibrations alone would carry in the same solid fully disordered, at high temperature, and isn't the crystal's.", "An elastically stable crystal can still have unstable vibrations.", "With 4f held in the core, any softening from those electrons' order or their response to a strain is left out. In our tests on 19 such crystals of trivalent lanthanides, eight of them elements, the bulk modulus was typically 4% from the measured one.", "The remaining notes are on the crystal's structure and ground state.", "Sm is calculated as trivalent, with its 4f electrons held in the core, so their moment and levels are left out. Its PAW file is pslibrary's, regenerated with an added f projector that was set by agreement with VASP.", "Sm's empty 4f level may really lie below the conduction band, and narrow the gap.", "The gap in r²SCAN is usually too narrow, unless a real 4f level lies inside it."], "structure": {"cell": {"a": 6.665, "c": 5.894}, "sites": [["Ba", "2a", 0, 0, 0], ["Sm", "4h", 0.1727, 0.6727, 0.5], ["Pd", "2d", 0, 0.5, 0], ["O", "2b", 0, 0, 0.5], ["O", "8k", 0.3592, 0.8592, 0.2534]], "relaxed_in": "r²SCAN", "starting_structure": "a measured one from the Crystallography Open Database"}, "values": {"bulk_modulus_GPa": 140, "shear_modulus_GPa": 64.9, "young_modulus_GPa": 169, "poisson_ratio": 0.3, "elastically_stable": true, "elastic_constants_GPa": {"C11": 213, "C12": 112, "C13": 86.2, "C33": 272, "C44": 57.5, "C66": 79.2}, "density_g_per_cm3": 7.92, "hydrostatic_bulk_modulus_GPa": 140, "bulk_modulus_bounds_GPa": [140, 141], "shear_modulus_bounds_GPa": [63.4, 66.3], "universal_anisotropy_index": 0.23, "bulk_over_shear_modulus": 2.17, "young_moduli_along_x_y_z_GPa": [146, 146, 226], "linear_compressibilities_along_x_y_z_per_TPa": [2.53, 2.53, 2.08], "longitudinal_sound_speed_km_per_s": 5.35, "transverse_sound_speed_km_per_s": 2.86, "mean_sound_speed_km_per_s": 3.2, "debye_temperature_K": 390, "minimum_lattice_thermal_conductivity_W_per_m_K": 1.0}, "ground_state": {"method": "r²SCAN", "program": "our DFT code", "energy_above_hull_meV_per_atom": 0, "magnetic_order_without_4f_moments": "none"}, "run_times": {"this_property": ["Our DFT code, r²SCAN relaxation in a fixed cell for the elastic constants, 5 runs (18 atoms, 72 k-points): from 9 s (1 step) to 19 s (4 steps) on 16 vCPUs (AMD EPYC), summing to 77 s."]}}